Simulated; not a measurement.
{"formula": "Ti3Pd2Cu2As4", "space_group": "Pm", "property": "electric field gradients and quadrupole couplings", "method": {"name": "r²SCAN", "program": "dft", "known_error": "In our tests on 74 crystals, none a known magnet or with a U, 83 quadrupole couplings lay typically 10% from the measured ones, but small ones can be far off, and in four salts with nearly degenerate d orbitals Fe's Mössbauer splittings were mostly 1.6 to 3 times too large."}, "notes": ["The gradients are for atoms at rest. Vzz is the tensor's principal value of largest size. A coupling is the size of eQVzz/h, for the isotope's tabulated quadrupole moment Q (Stone, IAEA, INDC(NDS)-0833, 2021). A site's number counts its element's sites in the structure's order.", "The gradients are those of the magnetic state, whose order, uneven filling of the orbitals or slight distortion can give a site a gradient or an asymmetry that the structure's symmetry forbids. Where it makes a site's atoms differ, the largest is given. An NQR line leaves out the hyperfine field of that order, which would split it."], "caution": "Some of these results are doubtful; see the notes after them.", "structure": {"cell": {"a": 6.335, "b": 3.766, "c": 7.453, "beta": 91.6}, "sites": [["Ti", "1a", 0, 0, 0], ["Ti", "1a", 0.4965, 0, 0.8608], ["Ti", "1b", 0.0834, 0.5, 0.3474], ["Pd", "1a", 0.3964, 0, 0.247], ["Pd", "1b", 0.6925, 0.5, 0.1118], ["Cu", "1a", 0.908, 0, 0.6168], ["Cu", "1b", 0.1557, 0.5, 0.7244], ["As", "1a", 0.2997, 0, 0.5618], ["As", "1a", 0.801, 0, 0.3114], ["As", "1b", 0.2848, 0.5, 0.0337], ["As", "1b", 0.774, 0.5, 0.7862]], "relaxed_in": "r²SCAN", "starting_structure": "a calculated one from the Open Quantum Materials Database"}, "values": {"sites": {"Ti1": {"Vzz_1e21_V_per_m2": -1.22, "asymmetry": 0.57, "isotope": "49Ti", "quadrupole_coupling_size_MHz": 7.31, "highest_NQR_line_MHz": 1.51}, "Ti2": {"Vzz_1e21_V_per_m2": -1.53, "asymmetry": 0.71, "isotope": "49Ti", "quadrupole_coupling_size_MHz": 9.12, "highest_NQR_line_MHz": 1.85}, "Ti3": {"Vzz_1e21_V_per_m2": 1.72, "asymmetry": 0.23, "isotope": "49Ti", "quadrupole_coupling_size_MHz": 10.3, "highest_NQR_line_MHz": 2.19}, "Pd1": {"Vzz_1e21_V_per_m2": null}, "Pd2": {"Vzz_1e21_V_per_m2": null}, "Cu1": {"Vzz_1e21_V_per_m2": -1.26, "asymmetry": 0.14, "Vzz_axis": "towards a neighbouring As", "isotope": "63Cu", "quadrupole_coupling_size_MHz": 6.7, "highest_NQR_line_MHz": 3.36}, "Cu2": {"Vzz_1e21_V_per_m2": 1.5, "asymmetry": 0.76, "Vzz_axis": "at 33° to its shortest bond (to As)", "isotope": "63Cu", "quadrupole_coupling_size_MHz": 7.97, "highest_NQR_line_MHz": 4.35}, "As1": {"Vzz_1e21_V_per_m2": -12.6, "asymmetry": 0.91, "isotope": "75As", "quadrupole_coupling_size_MHz": 94.6, "highest_NQR_line_MHz": 53.3}, "As2": {"Vzz_1e21_V_per_m2": -2.3, "asymmetry": 0.9, "isotope": "75As", "quadrupole_coupling_size_MHz": 17.3, "highest_NQR_line_MHz": 9.74}, "As3": {"Vzz_1e21_V_per_m2": 8.48, "asymmetry": 0.05, "isotope": "75As", "quadrupole_coupling_size_MHz": 63.8, "highest_NQR_line_MHz": 31.9}, "As4": {"Vzz_1e21_V_per_m2": 8.56, "asymmetry": 0.05, "isotope": "75As", "quadrupole_coupling_size_MHz": 64.4, "highest_NQR_line_MHz": 32.2}}}, "ground_state": {"method": "r²SCAN", "program": "dft", "energy_above_hull_meV_per_atom": 63, "magnetic_order": "antiferromagnetic", "kind_of_order_is_decided_in_this_method": false}, "notes_on_the_results": {"notes": ["In 10²¹ V/m², Vzz comes out as +2.68 (asymmetry 0.99) at Pd1 and +1.28 (asymmetry 0.13) at Pd2. That isn't given as a value, since it's what is left of large parts that cancel, on which our codes have disagreed.", "By Löwdin's projections, Cu1's d orbitals hold 9.72 electrons, and dxy + dx²−y² − (dxz + dyz)/2 − dz² is 0.00, with z along the axis of Vzz; Cu2's d orbitals hold 9.71 electrons, and dxy + dx²−y² − (dxz + dyz)/2 − dz² is 0.00, with z along the axis of Vzz. These counts move charge from anions to cations, so they compare only between sites with like neighbours, and to about 0.03 electron. A positive imbalance makes Vzz more positive, but uneven p orbitals, which aren't counted, often outweigh it.", "At Ti1, Ti2, Ti3, As1, As2, As3 and As4, a coarser mesh of k-points may change the gradient by up to a quarter, or by 0.04 × 10²¹ V/m² where it is small.", "Where the asymmetry is near 1, Vzz's sign and axis say little.", "The remaining notes are on the crystal's structure and ground state.", "The magnetic order is undecided, since the lowest states are too close to rank with confidence. DFT often gives a metal weak moments that the real one lacks, so this one's may not be real."]}, "run_times": {"this_property": ["r²SCAN single point with electric field gradients, 2 runs (22 atoms, spin-polarised): 4.6 min (250 k-points) and 9.7 min (504 k-points) on 16 vCPUs.", "r²SCAN single point (22 atoms, 240 k-points, spin-polarised): 5.6 min on 16 vCPUs (AMD EPYC).", "Together these used 5.3 vCPU-hours."]}}